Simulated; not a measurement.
{"formula": "SrCa3Sn12", "space_group": "P4/mmm", "property": "relaxed structure and formation energy", "method": {"name": "r²SCAN", "program": "dft", "known_error": "On alloys and other crystals with few anions or none in our tests, it missed measured formation enthalpies by 0.05 eV per atom and volumes by 1.5% on average. Its competing phases and elements may have used any of our builds. Put on one zero, their energies agreed within 0.13 meV per atom in nine of ten, but about one magnetic run in fifty ended in another state."}, "notes": ["A learned potential took the relaxation's first steps, and DFT finished it. No distortion of lower symmetry was looked for, except any that an order of spins or orbitals brings, so the crystal may be unstable against one.", "The values with spin–orbit coupling rest on a further run, with no atom moved. All the others leave it out.", "The hull is built from a list of measured and predicted phases of these elements, in the same method. Most of those were relaxed by a learned potential and then loosely by DFT, which in a few left the potential's cell as it was.", "The states at the Fermi level are averaged over about 0.1 eV.", "A label such as Ca1 counts that element's sites, in the structure's order.", "The formation energy is relative to fcc Sr (ferromagnetic in r²SCAN, unlike the real metal; the moments lower that metal by about 8 meV per Sr atom), fcc Ca and grey Sn.", "Our list of phases has no other structure of this formula, so none was compared.", "r²SCAN puts grey tin, the reference for Sn, about 0.1 eV per atom too far below white tin, the metal (against the real difference in Mehl et al., arXiv:2010.07168). So a metal's formation energy can be about 0.1 eV too high for each Sn atom, as our fit to measured intermetallics also finds, with a wide scatter. That changes its energy above the hull only where elemental Sn is a competing phase."], "values": {"formation_energy_eV_per_atom": -0.361, "energy_above_hull_meV_per_atom": 61, "cohesive_energy_eV_per_atom": 3.31, "band_gap_eV": 0.0, "states_at_fermi_level_per_eV_per_atom": 0.25, "unenhanced_sommerfeld_coefficient_mJ_per_K2_per_mol_of_atoms": 0.6, "density_g_per_cm3": 6.26, "volume_Å3_per_atom": 27.05, "magnetic_order": "none", "formation_energy_with_spin_orbit_eV_per_atom": -0.36, "band_gap_with_spin_orbit_eV": 0.0, "states_at_fermi_level_with_spin_orbit_per_eV_per_atom": 0.26, "dimensions_of_bonding": 3, "is_polar": false, "nearest_neighbours_Å": {"Ca–Sn": 3.34, "Sn–Sn": 3.35, "Sr–Sn": 3.37}, "neighbours": {"Sr": "12 Sn (4 at 3.37 and 8 at 3.43 Å) [cuboctahedron]", "Ca1 and Ca2": "12 Sn at 3.34 to 3.37 Å [cuboctahedron]", "Sn1": "4 Sr at 3.37 Å and 8 Sn at 3.43 Å [cuboctahedron]", "Sn2, Sn3 and Sn5": "8 Sn at 3.35 to 3.37 Å and 4 Ca at 3.35 to 3.37 Å", "Sn4": "2 Ca at 3.34 Å, 8 Sn (2 at 3.35, 4 at 3.37 and 2 at 3.43 Å) and 2 Sr at 3.43 Å [cuboctahedron]"}, "lowest_mixture_of_other_formulas": [{"formula": "CaSn2", "space_group": "R-3m", "share_of_atoms": 0.562, "formation_energy_eV_per_atom": -0.548, "structure_is_by_analogy": true}, {"formula": "Sn", "share_of_atoms": 0.25}, {"formula": "SrSn2", "space_group": "P6_3mc", "share_of_atoms": 0.188, "formation_energy_eV_per_atom": -0.604, "structure_is_by_analogy": true}], "energy_above_that_mixture_meV_per_atom": 61}, "structure": {"cell": {"a": 4.766, "c": 19.052}, "sites": [["Sr", "1a", 0, 0, 0], ["Ca", "1b", 0, 0, 0.5], ["Ca", "2g", 0, 0, 0.2525], ["Sn", "1c", 0.5, 0.5, 0], ["Sn", "1d", 0.5, 0.5, 0.5], ["Sn", "2h", 0.5, 0.5, 0.2526], ["Sn", "4i", 0, 0.5, 0.1294], ["Sn", "4i", 0, 0.5, 0.3763]], "relaxed_in": "r²SCAN", "before_relaxation": {"source": "a calculated one from the Alexandria database", "space_group": "P4/mmm", "cell": {"a": 4.79, "c": 19.145}, "sites": [["Sr", "1a", 0, 0, 0], ["Ca", "1b", 0, 0, 0.5], ["Ca", "2g", 0, 0, 0.2526], ["Sn", "1c", 0.5, 0.5, 0], ["Sn", "1d", 0.5, 0.5, 0.5], ["Sn", "2h", 0.5, 0.5, 0.2527], ["Sn", "4i", 0, 0.5, 0.1293], ["Sn", "4i", 0, 0.5, 0.3764]]}}, "notes_on_the_results": {"notes": ["The relaxed crystal is itself among the listed phases, one from Alexandria.", "No moments survive from a start with parallel spins."]}, "run_times": {"relaxation_and_ground_state": ["The learned potential PET-MAD, first guess at the structure, which DFT may not use (16 atoms): 9 s on 4 vCPUs (Intel Xeon).", "r²SCAN single point, 3 runs (16 atoms): from 19 s (72 k-points, light settings) to 38 s (32 k-points, spin-polarised) on 4 vCPUs (Intel Xeon), summing to 90 s.", "r²SCAN single point (16 atoms, 484 k-points): 13 s on 16 vCPUs (AMD EPYC).", "r²SCAN relaxation (16 atoms, 98 k-points, 4 steps): 7 s on 16 vCPUs (AMD EPYC).", "r²SCAN single point with band energies (16 atoms, 98 k-points, bands at 75 k-points): 21 s on 16 vCPUs (Intel Xeon).", "r²SCAN single point with density of states (16 atoms, 50 k-points, 400-point k-mesh for the density of states): 12 s on 16 vCPUs (AMD EPYC).", "r²SCAN+SOC single point with density of states (16 atoms, 50 k-points, 400-point k-mesh for the density of states): 46 s on 16 vCPUs (AMD EPYC).", "Together these used 33 vCPU-minutes."]}}